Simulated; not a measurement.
{"formula": "U3TiSb5", "space_group": "P6_3/mcm", "property": "electric field gradients and quadrupole couplings", "method": {"name": "r²SCAN+rVV10", "program": "dft", "known_error": "These runs use the DFT code's usual PAW data, as the ground state did."}, "notes": ["The gradients are for atoms at rest. Vzz is the tensor's principal value of largest size. A coupling is the size of eQVzz/h, for the isotope's tabulated quadrupole moment Q (Stone, IAEA, INDC(NDS)-0833, 2021). A site's number counts its element's sites in the structure's order.", "Spin–orbit coupling is left out, which can move the gradients at and beside U and Sb. In our tests it moved some heavy elements' by next to nothing, and Bi's in Bi₂Se₃ by over half.", "The gradients are those of the magnetic state, whose order, uneven filling of the orbitals or slight distortion can give a site a gradient or an asymmetry that the structure's symmetry forbids. Where it makes a site's atoms differ, the largest is given. An NQR line leaves out the hyperfine field of that order, which would split it.", "The remaining notes are on the crystal's structure and ground state.", "A partly filled 5f shell has several states in r²SCAN, and a calculation can end in one that is up to 0.1 eV per atom above the lowest, with another gap and another ranking of the magnetic orders. In our tests, r²SCAN's volumes for metals with moments on uranium ran from 4% too small to 7% too large.", "DFT can miss strong correlation in the 5f bands of uranium, so the real states at the Fermi level may be quite different.", "r²SCAN+rVV10 can give a metal moments that are too large, or that the real one lacks, and can choose the wrong order."], "caution": "Some of these results are doubtful; see the notes after them.", "values": {"sites": {"U": {"Vzz_1e21_V_per_m2": null}, "Ti": {"Vzz_1e21_V_per_m2": -4.19, "asymmetry": 0.0, "isotope": "49Ti", "quadrupole_coupling_size_MHz": 25.0, "highest_NQR_line_MHz": 5.36}, "Sb1": {"Vzz_1e21_V_per_m2": 27.8, "asymmetry": 0.0, "Vzz_axis": "along c (towards a neighbouring Sb)", "isotope": "121Sb", "quadrupole_coupling_size_MHz": 365, "highest_NQR_line_MHz": 109}, "Sb2": {"Vzz_1e21_V_per_m2": 5.7, "asymmetry": 0.28, "Vzz_axis": "along c", "isotope": "121Sb", "quadrupole_coupling_size_MHz": 74.9, "highest_NQR_line_MHz": 22.1}}}, "structure": {"cell": {"a": 9.236, "c": 6.137}, "sites": [["U", "6g", 0.3869, 0, 0.25], ["Ti", "2b", 0, 0, 0], ["Sb", "4d", "1/3", "2/3", 0], ["Sb", "6g", 0.7406, 0, 0.25]], "relaxed_in": "r²SCAN+rVV10", "starting_structure": "a calculated one from the Materials Project"}, "ground_state": {"method": "r²SCAN+rVV10", "program": "dft", "energy_above_hull_meV_per_atom": 0, "magnetic_order": "ferromagnetic", "kind_of_order_is_decided_in_this_method": false}, "notes_on_the_results": {"notes": ["In 10²¹ V/m², Vzz comes out as −4.27 (asymmetry 0.09) at U. That isn't given as a value, since the f shell may be partly filled, and this calculation can't be relied on for which of its orbitals are filled.", "At Ti, a coarser mesh of k-points may change the gradient by up to a quarter, or by 0.04 × 10²¹ V/m² where it is small.", "The remaining notes are on the crystal's structure and ground state.", "The ground state's moments on uranium are the spins alone, without the orbital moments that spin–orbit coupling brings. The real moments on uranium, and their order, may be quite different, and in many such metals they vanish.", "The magnetic order is undecided, since the lowest states are too close to rank with confidence."]}, "run_times": {"this_property": ["r²SCAN+rVV10 single point with electric field gradients (18 atoms, 539 k-points, spin-polarised): 5.0 min on 16 vCPUs (Intel Xeon).", "r²SCAN+rVV10 single point with electric field gradients on a coarser k-mesh as a check, 2 runs (18 atoms, 288 k-points, spin-polarised): 4.8 to 6.4 min each on 4 vCPUs (Intel Xeon).", "Together these used 2.1 vCPU-hours."]}}